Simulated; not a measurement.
{"formula": "Cs2Ag2ThSe4", "space_group": "C2/m", "property": "lattice thermal conductivity", "of": {"temperature_K": 600}, "method": {"name": "the phonons' Boltzmann equation with three-phonon, four-phonon and isotope scattering, and wave-like tunnelling between branches, on forces from r²SCAN+rVV10", "program": "The DFT code, phono3py 4.13 and FourPhonon 1.3, with our own scripts for the force constants", "known_error": "In our tests near 300 K, some in PBEsol, crystals that were too anharmonic for this method or had imaginary modes came out at 0.3 to 4 times the measured value."}, "notes": ["The crystal is taken as perfectly ordered, and any mixing of its elements on one kind of site, as in a solid solution, would usually lower the conductivity, and greatly if their masses differ widely.", "An element's sites are numbered in the order in which the structure lists them.", "Wavevectors q are in the reciprocal axes of the conventional cell.", "The vibrations are calculated without spin–orbit coupling, which can shift them with such heavy atoms.", "The remaining notes are on the crystal's structure and ground state.", "r²SCAN+rVV10 puts Cu's and Ag's filled d levels too high, so such a compound's gap is typically 0.6 to 1.1 eV too narrow, and can close."], "caution": "Some of these results are doubtful; see the notes after them.", "structure": {"cell": {"a": 15.749, "b": 4.342, "c": 8.445, "beta": 108.78}, "sites": [["Cs", "4i", 0.1367, 0, 0.5685], ["Ag", "4i", 0.3174, 0, 0.0152], ["Th", "2a", 0, 0, 0], ["Se", "4i", 0.192, 0, 0.1809], ["Se", "4i", 0.4856, 0, 0.2271]], "relaxed_in": "r²SCAN+rVV10", "starting_structure": "a calculated one from the Alexandria database"}, "values": {"conductivity_W_per_m_K": null}, "ground_state": {"method": "r²SCAN+rVV10", "program": "dft", "energy_above_hull_meV_per_atom": 0, "magnetic_order": "none"}, "notes_on_the_results": {"notes": ["The conductivity isn't settled, since in displacements as large as thermal motion's at 600 K the cubic forces are 34.4% of the harmonic ones, and we trust force constants of the lattice at rest only up to 30%. The fitted force constants give no imaginary phonon.", "Its phonons' widths are on average 11.1% of their frequencies, where we trust this perturbation theory only up to 8%. Without four-phonon scattering, whose calculated rates are unsure once they are so high, the mean width would be 7.0%. The solution itself came to 0.53 W/(m K), as a mean over directions. That and the figures below may be far off, and count as no values. In our tests, crystals that were too anharmonic mostly came out at 0.4 to 0.9 times their measured conductivities, but CuI at 4 times. The force constants were fitted to the forces in 158 randomly displaced supercells, with Born charges found by perturbation theory with r²SCAN.", "By direction, the solution came to 0.59 W/(m K) along a, 0.65 along b and 0.38 along c, and its principal values are 0.36, 0.59 and 0.65. The lowest lies 1° from the normal to a and b.", "The heat capacity is 1.36 MJ/(m³ K). In displacements as large as classical thermal motion's, the cubic forces are 34% of the harmonic ones. The strongest bonds set that figure, which says little of a loosely held atom. Over all the modes, most of which carry little heat, the phonons' widths are on average 11.1% of their frequencies, and would be 7.0% without four-phonon scattering. Four-phonon collisions make 26% of the scattering of those that carry the heat.", "Half of the heat is carried by phonons below 30 cm⁻¹, and nine tenths below 57, in a spectrum that reaches 194 and whose widest gap runs from 99 to 121. Half is carried by free paths of over 9.5 nm, in modes that hold 1.0% of the heat capacity. Half is carried by phonons that are faster than 1.5 km/s, and half by those that live longer than 6.2 ps. These medians follow whichever modes still carry the heat, so more scattering can raise them.", "By frequency, 27% of the heat is carried below 20 cm⁻¹, and from there, in steps of 10 cm⁻¹, the shares are 22, 24, 12, 5, 1, 1, 1 and 1%, with 4% above 100. By branch, counted from the lowest at each wavevector, the first 6 carry 24, 28, 31, 3, 2 and 2%, and the other 21 together 10%.", "These are the 8 modes with the largest shares of the heat on this mesh of 1,050 wavevectors, each with its number of equivalent wavevectors, its frequency, speed and lifetime, and their joint share: branch 3 at q = (1/5, 0, 0), ×2, 15 cm⁻¹, 3.2 km/s, 25 ps, 2.7%; branch 3 at q = (0, 1/15, 0), ×2, 17 cm⁻¹, 3.1 km/s, 17 ps, 2.1%; branch 2 at q = (1/5, 1/15, 0), ×4, 13 cm⁻¹, 1.9 km/s, 28 ps, 2.1%; branch 3 at q = (0, 0, 1/7), ×2, 17 cm⁻¹, 2.8 km/s, 15 ps, 1.7%; branch 3 at q = (1/5, 1/15, 0), ×4, 21 cm⁻¹, 3.0 km/s, 8.6 ps, 1.6%; branch 3 at q = (1/5, 1/15, −1/7), ×4, 23 cm⁻¹, 2.8 km/s, 8.4 ps, 1.4%; branch 3 at q = (0, 1/15, 1/7), ×4, 22 cm⁻¹, 2.5 km/s, 9.5 ps, 1.4%; branch 3 at q = (1/5, 0, −1/7), ×2, 19 cm⁻¹, 3.0 km/s, 12 ps, 1.4%. The modes nearest Γ also stand for the longer waves that the mesh misses, so their shares, and those of the lowest frequencies, depend on the mesh. The four-phonon rates are sampled at random, so the lifetime and share of a mode that is scattered mostly that way can be far off.", "It would be 38% higher without four-phonon scattering, the same with one isotope of each element, and the same by relaxation times, which treat every collision as resisting the flow. Tunnelling between modes gives 22% of it, or 0.12 W/(m K), which is left out of the shares of the heat above. Our own correction for the longest sound waves, which phono3py's mesh samples poorly, gives 9% of the conductivity. In grains of 100 nm, whose walls scatter every phonon, it is 0.47 W/(m K), or 89% as much. That includes 0.12 W/(m K) of tunnelling, which was calculated again with the walls' scattering added to the modes' widths. Of the heat in those grains, tunnelling aside, half is carried below 32 cm⁻¹ and nine tenths below 62, and the lowest three branches carry 80%. With tunnelling, the conductivity within such a grain is 0.51 W/(m K) along a, 0.59 along b and 0.34 along c. Tunnelling isn't calculated again for the mean values without four-phonon scattering and with one isotope of each element, but is held at 0.12 W/(m K).", "By the fitted force constants, the lowest optical mode at Γ is 45 cm⁻¹, moving the atoms mostly along b, with 78% of its kinetic energy on Cs, 12% on Ag and 10% on Se (10% on Se1); and the lowest mode of the waves that double the cell, at q = (0, 0, 1/2), is 19 cm⁻¹, moving the atoms mostly along b, with 30% of its kinetic energy on Se (18% on Se1 and 12% on Se2), 29% on Ag, 21% on Th and 20% on Cs. Under 40 cm⁻¹ the fit can be off by tens of cm⁻¹, and can hide a weak instability. A mode can be low because its atoms are heavy, so these shares needn't show which atom is held most loosely.", "At 600 K its phonons are strongly damped. Heat then also shifts their frequencies, which is left out, and can change the value by a third or more.", "A separate calculation of its harmonic spectrum, by frozen waves, found no imaginary mode at its own wavevectors."]}, "run_times": {"this_property": ["Drawing of randomly displaced supercells: 2 s on 4 vCPUs (AMD EPYC).", "r²SCAN+rVV10 single point, 110 runs: from 7 s (45 atoms, 4 k-points) to 71 s (45 atoms, 18 k-points) on 16 vCPUs, summing to 40 min.", "r²SCAN+rVV10 single point, 52 runs: from 38 s (36 atoms, 4 k-points) to 59 s (27 atoms, 2×2×2 k-mesh) on 4 vCPUs (Intel Xeon), summing to 41 min.", "r²SCAN DFPT permittivity and Born charges with their ground state (9 atoms, 60 k-points, further k-points of its own for the field's response): 62 s on 16 vCPUs (Intel Xeon).", "phono3py and FourPhonon, phonon Boltzmann transport with three-phonon scattering and randomly sampled four-phonon processes, after a fit of force constants to given forces (9 atoms, 1,050 three-phonon q-points): 5.5 min on 16 vCPUs (AMD EPYC).", "Together these used 15 vCPU-hours."]}}